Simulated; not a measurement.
{"formula": "CdZnS2", "space_group": "P3m1", "property": "electronic permittivity and Born charges", "method": {"name": "HSE06 perturbation theory, with the ions held, on the structure from r²SCAN", "program": "dft", "known_error": "In our tests of HSE06 on 19 crystals without moments, the electronic permittivity was typically 2% from the measured one, and at worst 35% too low."}, "notes": ["The indices and the reflectance, at normal incidence, hold well below the gap and above the vibrations, and the polarisability is by Clausius and Mossotti's relation. A single permittivity is a mean over directions, and the single index and the reflectance follow from the mean electronic permittivity. The principal indices are listed lowest first, and the birefringence is their spread.", "Tensors have x along a and y in the plane of a and b, and a Born tensor is that of the atom at its site's listed position, with a row for each direction of the field. An element's sites are numbered in the structure's order.", "The structure's stability wasn't tested in HSE06.", "The remaining notes are on the crystal's structure and ground state.", "The gap in r²SCAN is typically 20 to 30% too narrow, by our tests."], "values": {"electronic_permittivity": 5.14, "refractive_index": 2.27, "principal_refractive_indices": [2.25, 2.25, 2.298], "birefringence": 0.048, "reflectance_below_the_gap": 0.15, "electronic_polarisability_Å3_per_formula_unit": 12.4, "electronic_permittivity_tensor": [[5.06, 0, 0], [0, 5.06, 0], [0, 0, 5.28]], "born_charges_e": [{"site": "Cd", "mean": 2.09, "tensor": [[2.02, 0, 0], [0, 2.02, 0], [0, 0, 2.24]]}, {"site": "Zn", "mean": 2.09, "tensor": [[2.08, 0, 0], [0, 2.08, 0], [0, 0, 2.1]]}, {"site": "S1", "mean": -2.1, "tensor": [[-2.13, 0, 0], [0, -2.13, 0], [0, 0, -2.04]]}, {"site": "S2", "mean": -2.08, "tensor": [[-1.97, 0, 0], [0, -1.97, 0], [0, 0, -2.3]]}]}, "structure": {"cell": {"a": 3.965, "c": 6.576}, "sites": [["Cd", "1a", 0, 0, 0], ["Zn", "1b", "1/3", "2/3", 0.4932], ["S", "1a", 0, 0, 0.3852], ["S", "1b", "1/3", "2/3", 0.8468]], "relaxed_in": "r²SCAN", "starting_structure": "a calculated one from the Materials Project"}, "ground_state": {"method": "r²SCAN", "program": "dft", "energy_above_hull_meV_per_atom": 36, "magnetic_order": "none"}, "notes_on_the_results": {"notes": ["The remaining notes are on the crystal's structure and ground state.", "Another structure of this formula, one built by analogy in space group I-42d, lies 28 meV per atom below the crystal."]}, "run_times": {"this_property": ["HSE06 single point (4 atoms, 75 k-points): 9 s on 16 vCPUs (Intel Xeon).", "HSE06 DFPT permittivity and Born charges with their ground state (4 atoms, 75 k-points, 600-point k-mesh for the field's response in a reduced basis, 1,568-point k-mesh for the sum of the electric susceptibility, 18-point k-mesh for the exact exchange in that response): 3.9 min on 16 vCPUs (Intel Xeon).", "Together these used 65 vCPU-minutes."]}}